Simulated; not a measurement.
{"formula": "Ca2GeS4", "space_group": "Pnma", "property": "electric field gradients and quadrupole couplings", "method": {"name": "r²SCAN+rVV10", "program": "dft", "known_error": "In our tests on 74 crystals, 83 quadrupole couplings of various elements lay typically 10% from the measured ones, and within 25% four times in five, though small ones can be far off."}, "notes": ["The gradients are for atoms at rest. Vzz is the tensor's principal value of largest size. A coupling is the size of eQVzz/h, for the isotope's tabulated quadrupole moment Q (Stone, IAEA, INDC(NDS)-0833, 2021). A site's number counts its element's sites in the structure's order.", "The remaining notes are on the crystal's structure and ground state.", "The gap in r²SCAN+rVV10 is typically 20 to 30% too narrow, by our tests."], "caution": "The crystal's structure or ground state is in some doubt; see the notes after the results.", "values": {"sites": {"Ca1": {"Vzz_1e21_V_per_m2": -1.52, "asymmetry": 0.44, "isotope": "43Ca", "quadrupole_coupling_size_MHz": 1.5, "highest_NQR_line_MHz": 0.315}, "Ca2": {"Vzz_1e21_V_per_m2": 1.27, "asymmetry": 0.15, "isotope": "43Ca", "quadrupole_coupling_size_MHz": 1.26, "highest_NQR_line_MHz": 0.269}, "Ge": {"Vzz_1e21_V_per_m2": -1.74, "asymmetry": 0.35, "isotope": "73Ge", "quadrupole_coupling_size_MHz": 8.23, "highest_NQR_line_MHz": 1.36}, "S1": {"Vzz_1e21_V_per_m2": 14.4, "asymmetry": 0.13, "Vzz_axis": "towards a neighbouring Ge", "isotope": "33S", "quadrupole_coupling_size_MHz": 24.1, "highest_NQR_line_MHz": 12.1}, "S2": {"Vzz_1e21_V_per_m2": 15.6, "asymmetry": 0.09, "Vzz_axis": "along c (towards a neighbouring Ge)", "isotope": "33S", "quadrupole_coupling_size_MHz": 26.2, "highest_NQR_line_MHz": 13.1}, "S3": {"Vzz_1e21_V_per_m2": 14.6, "asymmetry": 0.04, "Vzz_axis": "towards a neighbouring Ge", "isotope": "33S", "quadrupole_coupling_size_MHz": 24.5, "highest_NQR_line_MHz": 12.2}}}, "structure": {"cell": {"a": 13.603, "b": 8.171, "c": 6.305}, "sites": [["Ca", "4a", 0, 0, 0], ["Ca", "4c", 0.2268, 0.25, 0.4825], ["Ge", "4c", 0.4069, 0.25, 0.9074], ["S", "4c", 0.0582, 0.25, 0.7296], ["S", "4c", 0.4076, 0.25, 0.2554], ["S", "8d", 0.169, 0.5368, 0.2601]], "relaxed_in": "r²SCAN+rVV10", "starting_structure": "a calculated one from the Materials Project"}, "ground_state": {"method": "r²SCAN+rVV10", "program": "dft", "energy_above_hull_meV_per_atom": 0, "magnetic_order": "none"}, "notes_on_the_results": {"notes": ["By Löwdin's projections, S1's p orbital along the axis of Vzz holds 1.34 electrons, and the two across it 1.73 each on average; S2's p orbital along the axis of Vzz holds 1.31 electrons, and the two across it 1.75 each on average; S3's p orbital along the axis of Vzz holds 1.33 electrons, and the two across it 1.73 each on average. These counts move charge from anions to cations, so they compare only between sites with like neighbours, and to about 0.03 electron. In our tests such counts followed large changes of a gradient, but not always those of about 10%.", "The remaining notes are on the crystal's structure and ground state.", "Learned potentials relaxed some other structures of this formula and put them higher, and DFT didn't calculate them, so one may still be lower."]}, "run_times": {"this_property": ["r²SCAN+rVV10 single point with electric field gradients (28 atoms, 60 k-points): 16 s on 16 vCPUs (AMD EPYC).", "r²SCAN+rVV10 single point (28 atoms, 60 k-points): 22 s on 16 vCPUs (AMD EPYC).", "Together these used 10 vCPU-minutes."]}}